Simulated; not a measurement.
{"formula": "PbEu2S3", "space_group": "P-3m1", "property": "electric field gradients and quadrupole couplings", "method": {"name": "r²SCAN+rVV10", "program": "dft", "known_error": "In our tests on 74 crystals, none a known magnet or with a U, 83 quadrupole couplings lay typically 10% from the measured ones, but small ones can be far off, and in four salts with nearly degenerate d orbitals Fe's Mössbauer splittings were mostly 1.6 to 3 times too large."}, "notes": ["The gradients are for atoms at rest. Vzz is the tensor's principal value of largest size. A coupling is the size of eQVzz/h, for the isotope's tabulated quadrupole moment Q (Stone, IAEA, INDC(NDS)-0833, 2021). A site's number counts its element's sites in the structure's order.", "Spin–orbit coupling is left out, which can move the gradients at and beside Pb and Eu. In our tests it moved some heavy elements' by next to nothing, and Bi's in Bi₂Se₃ by over half.", "We haven't compared a gradient at Eu with measurement, so the known error doesn't cover it.", "We haven't compared a gradient at Pb with measurement, so the known error doesn't cover it.", "The gradients are those of the magnetic state, whose order, uneven filling of the orbitals or slight distortion can give a site a gradient or an asymmetry that the structure's symmetry forbids. Where it makes a site's atoms differ, the largest is given. An NQR line leaves out the hyperfine field of that order, which would split it.", "The remaining notes are on the crystal's structure and ground state.", "r²SCAN can make the volume of a compound of divalent Eu 5% too small."], "caution": "Some of these results are doubtful; see the notes after them.", "values": {"sites": {"Pb": {"Vzz_1e21_V_per_m2": 1.04, "asymmetry": 0.0}, "Eu": {"Vzz_1e21_V_per_m2": 0.68, "asymmetry": 0.0, "isotope": "151Eu", "quadrupole_coupling_size_MHz": 14.8, "highest_NQR_line_MHz": 4.44}, "S1": {"Vzz_1e21_V_per_m2": -0.3, "asymmetry": 0.0, "Vzz_axis": "along c", "isotope": "33S", "quadrupole_coupling_size_MHz": 0.505, "highest_NQR_line_MHz": 0.253}, "S2": {"Vzz_1e21_V_per_m2": 0.82, "asymmetry": 0.0, "Vzz_axis": "along c", "isotope": "33S", "quadrupole_coupling_size_MHz": 1.38, "highest_NQR_line_MHz": 0.689}}}, "structure": {"cell": {"a": 4.159, "c": 10.251}, "sites": [["Pb", "1a", 0, 0, 0], ["Eu", "2d", "1/3", "2/3", 0.3357], ["S", "1b", 0, 0, 0.5], ["S", "2d", "1/3", "2/3", 0.8254]], "relaxed_in": "r²SCAN+rVV10", "starting_structure": "a calculated one from the Open Quantum Materials Database"}, "ground_state": {"method": "r²SCAN+rVV10", "program": "dft", "energy_above_hull_meV_per_atom": 18, "magnetic_order": "ferromagnetic", "kind_of_order_is_decided_in_this_method": false}, "notes_on_the_results": {"notes": ["By Löwdin's projections, S1's p orbital along the axis of Vzz holds 1.58 electrons, and the two across it 1.57 each on average; S2's p orbital along the axis of Vzz holds 1.56 electrons, and the two across it 1.58 each on average. These counts move charge from anions to cations, so they compare only between sites with like neighbours, and to about 0.03 electron. In our tests an imbalance of under 0.2 electron followed the gradient poorly.", "At Pb and Eu, a coarser mesh of k-points may change the gradient by up to a quarter, or by 0.04 × 10²¹ V/m² where it is small.", "The remaining notes are on the crystal's structure and ground state.", "The magnetic order is undecided, since the lowest states are too close to rank with confidence.", "r²SCAN puts europium's filled 4f states too high, which often closes a gap, and then makes its magnetic order unreliable. In that functional the crystal's electrons nearly fill whole bands, so the real one may well be a semiconductor.", "Spin–orbit coupling takes the ground state's density of states at the Fermi level from 0.10 to 0.43 per eV per atom.", "r²SCAN+rVV10 can choose the wrong magnetic order in a metal."]}, "run_times": {"this_property": ["r²SCAN+rVV10 single point with electric field gradients, 2 runs (6 atoms, spin-polarised): 42 s (1,125 k-points) and 61 s (3,087 k-points) on 16 vCPUs (Intel Xeon).", "r²SCAN+rVV10 single point (6 atoms, 576 k-points, spin-polarised): 23 s on 16 vCPUs (Intel Xeon).", "Together these used 34 vCPU-minutes."]}}